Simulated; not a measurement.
{"formula": "Mo3S3I", "space_group": "R-3", "property": "surface energy and work function", "of": {"face": "(1 0 -1 1)", "termination": "S, with I at 0.31 Å beneath it as cut"}, "method": {"name": "r²SCAN on a slab", "program": "dft", "known_error": "In our r²SCAN tests, work functions were 0.2 eV too low on average and up to 0.7 (37 faces of 16 crystals), and five elements' mean surface energies within 21% of measurement; compounds' are untested."}, "notes": ["The surface stress is rough: in our test on one face of a metal, it went from 0.8 to 1.9 N/m with the mesh and the thickness.", "The cut breaks 4.5 Mo–S (2.56 Å) bonds per nm², for the two new faces together.", "The slab is bare and stoichiometric. A learned potential (PET-OMat) chose its cut and starting positions, from which r²SCAN relaxed it. A reconstruction may have been missed, and no other thickness was tried.", "The values leave out spin–orbit coupling."], "caution": "Some of these results are doubtful; see the notes after them.", "structure": {"cell": {"a": 9.816, "c": 10.514}, "sites": [["Mo", "18f", 0.0107, 0.1652, 0.3975], ["S", "18f", 0.0341, 0.392, 0.2616], ["I", "6c", 0, 0, 0.1775]], "relaxed_in": "r²SCAN", "starting_structure": "a calculated one from the Materials Cloud three-dimensional crystals database, as copied in the data set Massive Atomic Diversity", "slab": {"atoms": 28, "thickness_A": 13.2, "surface_cell": {"a": 6.66, "b": 6.66, "gamma": 94.9}}}, "values": {"surface_energy_J_per_m2": 0.3, "work_function_eV": 5.08, "tensile_surface_stress_averaged_over_directions_N_per_m": 0.2, "outer_atoms_move_out_from_slab_middle_A": {"S": 0.07}}, "ground_state": {"method": "r²SCAN", "program": "dft", "energy_above_hull_meV_per_atom": 14, "magnetic_order": "ferromagnetic", "kind_of_order_is_decided_in_this_method": false}, "notes_on_the_results": {"notes": ["The slab loses the crystal's weak moments, of up to 0.13 μB, so its energy is counted from the crystal without them. A run can lose moments even where they would lower its energy, so a slab with moments may be lower.", "The atoms of so soft a crystal can stay where the learned potential left them, with forces under the limit, so the outer atoms' moves are unsure.", "The remaining notes are on the crystal's structure and ground state.", "The magnetic order is undecided, since the lowest states are too close to rank with confidence. DFT often gives a metal weak moments that the real one lacks, so this one's may not be real."]}, "run_times": {"this_property": ["The learned potential PET-OMat, first guess at the structure, which DFT may not use (14 atoms): 7 s on 4 vCPUs (AMD EPYC).", "The learned potential PET-OMat, screening and relaxations of candidate slabs, 3 runs (at most 96 atoms): from 83 s (1 face) to 5.7 min (15 faces) on 16 vCPUs, summing to 9.3 min.", "r²SCAN relaxation in a fixed cell, 5 runs (spin-polarised, cell with vacuum): from 8.4 min (42 atoms, 24 k-points, 12 steps) to 27 min (42 atoms, 24 k-points, 17 steps) on 16 vCPUs (Intel Xeon), summing to 77 min.", "r²SCAN single point, 11 runs: from 29 s (28 atoms, 81 k-points, cell with vacuum) to 4.9 min (14 atoms, 810 k-points, spin-polarised) on 16 vCPUs, summing to 24 min.", "Together these used 30 vCPU-hours.", "These runs were for 3 cuts of its faces together."]}}